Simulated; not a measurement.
{"property": "hyperfine couplings of a paramagnetic defect, as ESR and ENDOR would see them", "host": "4H-SiC", "formula": "SiC", "defect": "P on a site of Si next to a vacancy of C", "symbol": "P_Si–v_C", "charge": 0, "spin_S": "1/2", "lies_on": "the quasi-cubic site of C and the quasi-cubic site of Si", "method": "Every coupling is calculated by DFT, and not measured, in the plane-wave PAW program VASP 6.6.1 (a patched build), with the tensors as in Szász, Hornos, Marsman and Gali (Phys. Rev. B 88, 075202). Each is under its method's name: the screened hybrid HSE06; DD-PBE0, an unscreened hybrid with a share of 1/ε∞ = 0.151 of exact exchange (with ε∞ from r²SCAN in our DFT code); the meta-GGA r²SCAN; or the GGA PBEsol. With less exact exchange a trapped carrier tends to spread further. The cell has 160 sites, on r²SCAN's lattice from our DFT code, with the Γ point alone, a cutoff of 400 eV and the PAW files C, P_GW and Si_GW. The starting structure and the spin came from an earlier search over sites, shapes and spins, in r²SCAN and HSE06 in our DFT code. HSE06 relaxed it at that spin, aiming at forces under 0.05 eV/Å. Each method was then made self-consistent at that one structure and spin, from HSE06's orbitals. To show the one k-point's error, which is probably smaller in the hybrids, PBEsol was also run on a 2×2×2 Monkhorst–Pack mesh. The contact term includes VASP's perturbative term for the core's polarisation at C, which VASP finds with a GGA's potential in every method. It leaves out the frozen core's polarisation at P and Si. The calculation is scalar-relativistic, with no spin–orbit coupling, and so has no g shift and no orbital term. It has no vibrations either. Nuclear spins, moments and abundances are from EasySpin's table, after Stone (IAEA INDC(NDS)-0658 and 0650).", "lab_check": "For nuclei other than transition-metal guests' own, the method passed its check against 73 measured couplings of 45 centres: HSE06's median error in a coupling's size was 7%, with 65 within 30%. DD-PBE0's was 7%, r²SCAN's 10% and PBEsol's 19%. HSE06's median error in 16 measured quadrupole couplings' sizes was 8%, and 58 of 71 centres had the point group of their source's model. Signs weren't checked, and many of the measured values were read from abstracts or from others' tables. Another 8 measured centres have no finished calculation.", "known_error": "In tests in HSE06 on a few centres, the largest coupling of the atom with the most spin changed by up to 7% in a cell twice as large (5 centres, in SiC, AlN, Si₃N₄ and HfO₂), by up to 3% with a higher cutoff and finer grids (9 centres), and by under 1% when relaxed further (10). In the first two of those tests, weaker couplings changed by up to 11% and 6%. All of those were at the Γ point. For five more centres in smaller cells of InGaZnO₄, In₂O₃ and ZnO, three of them at a mean-value point, the higher cutoff and finer grids changed none by over 4%. In narrower gaps the spin reaches further, and the errors are larger: for Se⁺ in Si, in PBEsol, 512 sites on a mesh changed the nearest Si's coupling by about 20%, and a weaker one by over a factor of two. Each PAW file was tested on a few small radicals or free ions, against all-electron X2C in PySCF in the same functional, with the coupling's operator by our own code. Each isotope below has VASP's error in a for the worst test with s-like spin, and for the worst with pure p or d spin, whose a comes from polarisation alone, where there was such a test. Those errors are percentages of the all-electron HSE06 value, and a positive one lies on the side away from zero. With p or d spin, much of r²SCAN's and PBEsol's difference from HSE06 in a is this error in the core's treatment, so b and the atoms' spins compare the functionals more fairly. The field gradients weren't tested in that way. Quadrupole couplings of B, Zn, Ga, Ge and In may be somewhat off. Searching 61 defects again, with three times the random moves, found a lower state at 7 of their 183 stable charges (4%).", "definitions": "Couplings are for H = S·A·I, with the state's whole spin S, and include the sign of the isotope's magnetic moment. The isotropic part a is the contact term. The axial part b is half of the dipolar principal value of largest size, so an axial tensor has a + 2b along its axis and a − b across it. At g = 2, 28.0 MHz splits a line by 1 mT. Vzz is the electric field gradient's principal value of largest size, and η is |Vxx − Vyy|/|Vzz|. In the methods other than HSE06, b and Vzz are from the principal values whose axes lie nearest to HSE06's. An atom's spin is the net spin, in electrons, of all the space that is nearer to it than to any other atom, so a vacancy's is shared among its neighbours. The parts by angular momentum are those within its PAW sphere, which misses much of a diffuse orbital and can take in some of a neighbour's. Places are in Å from the defect's middle. They and the axes are in the Cartesian frame of the primitive cell below. A small v is a vacancy.", "structure_in_HSE06": {"in_words": "One P lies on a 4-fold site of Si, with 3 C at 1.85 to 1.86 Å. A 4-fold site of C is empty, 1.90 Å from the P.", "atoms_as_element_x_y_z_spin": ["P 0.00 0.00 -0.95 0.03", "Si 1.45 -0.69 1.64 0.09", "Si 0.13 1.61 1.64 0.09", "C 0.00 -1.73 -1.61 0.00", "C -1.50 0.86 -1.61 0.00", "C 1.50 0.87 -1.61 0.02", "Si -1.55 -0.90 1.63 0.39"]}, "spin_on_all_atoms_by_element": {"HSE06": {"C": 0.29, "P": 0.03, "Si": 0.69}, "DD-PBE0": {"C": 0.29, "P": 0.03, "Si": 0.68}, "r²SCAN": {"C": 0.29, "P": 0.03, "Si": 0.68}, "PBEsol": {"C": 0.31, "P": 0.03, "Si": 0.66}, "PBEsol on the mesh": {"C": 0.31, "P": 0.03, "Si": 0.65}}, "isotopes": {"³¹P": {"I": "1/2", "γ/2π_MHz/T": 17.251, "natural_abundance_percent": 100.0, "tests_on_radicals": {"with s-like spin": {"all_electron_a_in_HSE06_MHz": 1159, "VASP's_error_percent": {"HSE06": 2, "r²SCAN": -4, "PBEsol": 3}}, "with pure p spin": {"all_electron_a_in_HSE06_MHz": 131, "VASP's_error_percent": {"HSE06": 14, "r²SCAN": -21, "PBEsol": 31}}, "VASP's_error_in_b_in_HSE06_percent": -1}}, "²⁹Si": {"I": "1/2", "γ/2π_MHz/T": -8.465, "natural_abundance_percent": 4.6832, "tests_on_radicals": {"with s-like spin": {"all_electron_a_in_HSE06_MHz": -416, "VASP's_error_percent": {"HSE06": 1, "r²SCAN": -5, "PBEsol": 2}}, "with pure p spin": {"all_electron_a_in_HSE06_MHz": -145, "VASP's_error_percent": {"HSE06": 3, "r²SCAN": -15, "PBEsol": 8}}, "VASP's_error_in_b_in_HSE06_percent": -1}}, "¹³C": {"I": "1/2", "γ/2π_MHz/T": 10.708, "natural_abundance_percent": 1.07, "tests_on_radicals": {"with s-like spin": {"all_electron_a_in_HSE06_MHz": 288, "VASP's_error_percent": {"HSE06": 1, "r²SCAN": 9, "PBEsol": 5}}, "with pure p spin": {"all_electron_a_in_HSE06_MHz": 83.2, "VASP's_error_percent": {"HSE06": 5, "r²SCAN": 40, "PBEsol": 19}}, "VASP's_error_in_b_in_HSE06_percent": 3}}}, "about_the_shells": "No symmetry was imposed on the runs. The approximate point group has those of the crystal's operations that keep the nearby atoms within 0.07 Å (0.2 Å in a flexible network, if its bonds match), and the main spins and their couplings within 15%, in HSE06 or on a mesh if one was run. Spins and tensors are averaged over it, since the supercell and its k-point often have less symmetry than the defect. Where they split like nuclei by more than that, the group found is too low. A shell is the nuclei of one element that lie about as far from the defect's middle and whose principal values match within about 5% of the largest, by symmetry or by chance. Its values are their mean, and its place, neighbours and axis are those of one of them. Only the defect's own atoms, those with the most spin and the most strongly coupled are given, and none that lies nearly as close to the defect's image in the next cell. The values are for one frozen structure, whose spin can be gathered on fewer atoms than ESR finds. A real centre that hops or tunnels between like distortions shows their average, and one on another of the host's sites may differ.", "approximate_point_group": "Cs", "shells": [{"nucleus": "³¹P", "count": 1, "role": "the defect's own", "place_Å": "0.00 0.00 -0.95", "from_the_nearest_atom_with_the_most_spin_Å": 3.13, "neighbours": "3 C at 1.85 to 1.86 Å", "spin_on_each_atom": {"HSE06": 0.029, "DD-PBE0": 0.029, "r²SCAN": 0.027, "PBEsol": 0.031, "PBEsol on the mesh": 0.034}, "spin_in_its_sphere_in_HSE06": {"s": -0.001, "p": -0.002, "d": 0.006}, "isotropic_a_MHz": {"HSE06": -21.8, "DD-PBE0": -21.0, "r²SCAN": -25.5, "PBEsol": -14.9, "PBEsol on the mesh": -15.5}, "axial_b_MHz": {"HSE06": -4.72, "DD-PBE0": -4.09, "r²SCAN": -5.41, "PBEsol": -2.39, "PBEsol on the mesh": -2.61}, "principal_values_in_HSE06_MHz": [-31.3, -20.9, -13.3]}, {"nucleus": "²⁹Si", "count": 1, "role": "the one with the most spin in HSE06", "place_Å": "-1.55 -0.90 1.63", "neighbours": "3 C at 1.89 Å", "spin_on_each_atom": {"HSE06": 0.393, "DD-PBE0": 0.379, "r²SCAN": 0.397, "PBEsol": 0.338, "PBEsol on the mesh": 0.342}, "spin_in_its_sphere_in_HSE06": {"s": 0.05, "p": 0.149, "d": 0.001}, "isotropic_a_MHz": {"HSE06": -447, "DD-PBE0": -423, "r²SCAN": -479, "PBEsol": -373, "PBEsol on the mesh": -378}, "axial_b_MHz": {"HSE06": -49.4, "DD-PBE0": -47.7, "r²SCAN": -49.1, "PBEsol": -42.6, "PBEsol on the mesh": -43.1}, "principal_values_in_HSE06_MHz": [-546, -398, -397], "axis_of_b_in_HSE06": "0.82 0.47 -0.32"}, {"nucleus": "²⁹Si", "count": 2, "place_Å": "0.13 1.61 1.64", "from_the_nearest_atom_with_the_most_spin_Å": 3.01, "neighbours": "3 C at 1.89 to 1.98 Å", "spin_on_each_atom": {"HSE06": 0.093, "DD-PBE0": 0.094, "r²SCAN": 0.091, "PBEsol": 0.094, "PBEsol on the mesh": 0.091}, "spin_in_its_sphere_in_HSE06": {"s": 0.005, "p": 0.015, "d": 0.013}, "isotropic_a_MHz": {"HSE06": -44.2, "DD-PBE0": -46.0, "r²SCAN": -47.8, "PBEsol": -53.7, "PBEsol on the mesh": -52.3}, "axial_b_MHz": {"HSE06": -7.94, "DD-PBE0": -7.71, "r²SCAN": -8.55, "PBEsol": -6.98, "PBEsol on the mesh": -6.53}, "principal_values_in_HSE06_MHz": [-60.1, -38.9, -33.7], "axis_of_b_in_HSE06": "-0.59 0.77 0.25"}, {"nucleus": "¹³C", "count": 2, "place_Å": "3.07 0.03 0.95", "from_the_nearest_atom_with_the_most_spin_Å": 4.76, "neighbours": "4 Si at 1.88 to 1.91 Å", "spin_on_each_atom": {"HSE06": 0.045, "DD-PBE0": 0.045, "r²SCAN": 0.046, "PBEsol": 0.045, "PBEsol on the mesh": 0.045}, "spin_in_its_sphere_in_HSE06": {"s": 0.005, "p": 0.022}, "isotropic_a_MHz": {"HSE06": 34.6, "DD-PBE0": 33.8, "r²SCAN": 38.6, "PBEsol": 32.2, "PBEsol on the mesh": 31.7}, "core's_part_of_a_in_HSE06_MHz": -3.8, "axial_b_MHz": {"HSE06": 4.13, "DD-PBE0": 4.15, "r²SCAN": 4.26, "PBEsol": 4.08, "PBEsol on the mesh": 4.07}, "principal_values_in_HSE06_MHz": [42.9, 30.6, 30.4], "axis_of_b_in_HSE06": "0.93 0.24 -0.29"}, {"nucleus": "²⁹Si", "count": 2, "place_Å": "-3.08 -3.55 1.58", "from_the_nearest_atom_with_the_most_spin_Å": 3.06, "neighbours": "4 C at 1.88 to 1.89 Å", "spin_on_each_atom": {"HSE06": 0.018, "DD-PBE0": 0.018, "r²SCAN": 0.018, "PBEsol": 0.019, "PBEsol on the mesh": 0.02}, "spin_in_its_sphere_in_HSE06": {"s": 0.004, "p": 0.005, "d": 0.003}, "isotropic_a_MHz": {"HSE06": -30.5, "DD-PBE0": -30.7, "r²SCAN": -31.9, "PBEsol": -31.4, "PBEsol on the mesh": -29.6}, "axial_b_MHz": {"HSE06": -2.26, "DD-PBE0": -2.24, "r²SCAN": -2.33, "PBEsol": -2.12, "PBEsol on the mesh": -2.2}, "principal_values_in_HSE06_MHz": [-35.0, -28.6, -27.8], "axis_of_b_in_HSE06": "0.90 0.18 -0.40"}, {"nucleus": "¹³C", "count": 1, "place_Å": "-1.55 -0.89 3.52", "from_the_nearest_atom_with_the_most_spin_Å": 1.89, "neighbours": "4 Si at 1.87 to 1.89 Å", "spin_on_each_atom": {"HSE06": 0.041, "DD-PBE0": 0.041, "r²SCAN": 0.04, "PBEsol": 0.041, "PBEsol on the mesh": 0.041}, "spin_in_its_sphere_in_HSE06": {"s": 0.003, "p": 0.017}, "isotropic_a_MHz": {"HSE06": 20.5, "DD-PBE0": 19.4, "r²SCAN": 23.5, "PBEsol": 16.8, "PBEsol on the mesh": 16.6}, "core's_part_of_a_in_HSE06_MHz": -3.2, "axial_b_MHz": {"HSE06": 3.82, "DD-PBE0": 3.79, "r²SCAN": 3.83, "PBEsol": 3.61, "PBEsol on the mesh": 3.65}, "principal_values_in_HSE06_MHz": [28.1, 17.1, 16.2], "axis_of_b_in_HSE06": "-0.59 -0.34 0.74"}, {"nucleus": "¹³C", "count": 2, "place_Å": "-1.54 -2.66 0.95", "from_the_nearest_atom_with_the_most_spin_Å": 1.89, "neighbours": "4 Si at 1.87 to 1.89 Å", "spin_on_each_atom": {"HSE06": 0.039, "DD-PBE0": 0.039, "r²SCAN": 0.037, "PBEsol": 0.039, "PBEsol on the mesh": 0.04}, "spin_in_its_sphere_in_HSE06": {"s": 0.003, "p": 0.015}, "isotropic_a_MHz": {"HSE06": 19.5, "DD-PBE0": 18.7, "r²SCAN": 23.4, "PBEsol": 16.6, "PBEsol on the mesh": 18.4}, "core's_part_of_a_in_HSE06_MHz": -2.91, "axial_b_MHz": {"HSE06": 3.6, "DD-PBE0": 3.61, "r²SCAN": 3.6, "PBEsol": 3.53, "PBEsol on the mesh": 3.53}, "principal_values_in_HSE06_MHz": [26.7, 16.1, 15.8], "axis_of_b_in_HSE06": "0.58 0.82 -0.01"}, {"nucleus": "¹³C", "count": 1, "place_Å": "1.50 0.87 -1.61", "from_the_nearest_atom_with_the_most_spin_Å": 4.78, "neighbours": "1 P at 1.86 Å and 3 Si at 1.89 to 1.91 Å", "spin_on_each_atom": {"HSE06": 0.018, "DD-PBE0": 0.018, "r²SCAN": 0.02, "PBEsol": 0.019, "PBEsol on the mesh": 0.02}, "spin_in_its_sphere_in_HSE06": {"s": 0.002, "p": 0.009}, "isotropic_a_MHz": {"HSE06": 9.65, "DD-PBE0": 9.12, "r²SCAN": 11.8, "PBEsol": 7.73, "PBEsol on the mesh": 8.53}, "core's_part_of_a_in_HSE06_MHz": -1.83, "axial_b_MHz": {"HSE06": 1.85, "DD-PBE0": 1.86, "r²SCAN": 2.0, "PBEsol": 1.87, "PBEsol on the mesh": 2.03}, "principal_values_in_HSE06_MHz": [13.3, 7.93, 7.68], "axis_of_b_in_HSE06": "0.77 0.44 -0.46"}], "agreement_between_methods": {"about": "Each is against HSE06. The overlap is 1 − Σ|s − s′|/Σ(|s| + |s′|) over all atoms, and is 1 where their spins are the same. The counts and the mean are over the shells above that have a principal value of 5 MHz or more in HSE06, and the mean is of the changes' sizes, in the principal value whose axis lies nearest to that of HSE06's largest.", "DD-PBE0": {"overlap_of_the_atoms'_spins": 0.99, "shells_with_the_same_sign_of_a": "8 of 8", "same_strongest_shell": true, "mean_change_in_the_largest_principal_value_percent": 3}, "r²SCAN": {"overlap_of_the_atoms'_spins": 0.98, "shells_with_the_same_sign_of_a": "8 of 8", "same_strongest_shell": true, "mean_change_in_the_largest_principal_value_percent": 11}, "PBEsol": {"overlap_of_the_atoms'_spins": 0.95, "shells_with_the_same_sign_of_a": "8 of 8", "same_strongest_shell": true, "mean_change_in_the_largest_principal_value_percent": 14}}, "host_crystal": {"space_group": "P6_3mc", "primitive_cell_Å": ["3.0779 0.0000 0.0000", "-1.5390 2.6655 0.0000", "0.0000 0.0000 10.0772"], "supercell_matrix": [[0, 4, 0], [2, -1, -1], [-5, -2, 0]], "nearest_image_Å": 12.3}, "run_times": ["a rough start in PBEsol or PBEsol+U, an HSE06 relaxation, and the couplings in HSE06 and then in the three other methods, and in PBEsol on a mesh, in VASP (159 atoms): 1,934 s on 16 vCPUs (Intel Xeon)."]}